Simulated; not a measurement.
{"formula": "ScRh2Ge", "space_group": "Cmcm", "property": "Bader charges", "method": {"name": "r²SCAN, with Bader's analysis of the density", "program": "our DFT code", "known_error": "In our tests on over 100 crystals, our DFT code's and VASP's mean charges of an element differed by 0.01 e in the median, and by about 0.3 e at most, in perchlorates, where our DFT code's match a calculation with all the electrons."}, "notes": ["A Bader charge is not an oxidation state: in a salt it's usually smaller, and in an alloy it also counts how the atoms share the space.", "Our own script averages the atoms' charges, and gives any maximum of the density on a bond between two like atoms of a non-metal or metalloid to those atoms.", "Electrons between the atoms, as in an electride, count as an atom's unless the density has a maximum there."], "caution": "The crystal's structure or ground state is in some doubt; see the notes after the results.", "structure": {"cell": {"a": 3.1, "b": 10.925, "c": 7.324}, "sites": [["Sc", "4c", 0, 0.0257, 0.25], ["Rh", "8f", 0, 0.3673, 0.0435], ["Ge", "4c", 0, 0.7519, 0.25]], "relaxed_in": "r²SCAN", "starting_structure": "a calculated one from the Alexandria database"}, "values": {"mean_charges_e": {"Sc": 1.61, "Rh": -0.86, "Ge": 0.11}, "mean_basin_volumes_Å3": {"Sc": 10.1, "Rh": 18.9, "Ge": 14.2}}, "ground_state": {"method": "r²SCAN", "program": "our DFT code", "energy_above_hull_meV_per_atom": 58, "magnetic_order": "none"}, "notes_on_the_results": {"notes": ["The remaining notes are on the crystal's structure and ground state.", "Another structure of this formula, one from Alexandria in space group I4/mmm, lies 40 meV per atom below the crystal."]}, "run_times": {"this_property": ["Our DFT code, r²SCAN single point with Bader charges (8 atoms, 864 k-points): 52 s on 4 vCPUs (Intel Xeon)."]}}